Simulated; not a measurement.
{"formula": "CoS2", "space_group": "C2/m", "property": "orbital make-up of the electronic states", "method": {"name": "r²SCAN, with Löwdin's projections of the states", "program": "our DFT code", "known_error": "In our tests on 61 crystals, our DFT code and VASP agreed within 0.05 eV on a centre and 1 point on a share nine times in ten, but another choice of orbitals often changes a share by 10 to 60% of itself, and typically moves a centre by 0.1 eV, or by 0.3 for an early metal's d and 0.7 for a metal's p."}, "notes": ["Our DFT code projects the states on free atoms' orbitals, made orthogonal by Löwdin's method, and our own script averages over energy, so counts and shares are approximate.", "A shell's centre is the mean energy of the middle 80% of its filled states, over all its element's atoms, and its marks are the means around their 10% and 90% points. Its count includes its share of the bonds, so a formally empty shell has one too.", "Energies are from the Fermi level, and states are counted down to −12 eV, or −17 for S 3p. A shell may have gaps between its marks, so its centre is a mean and needn't be a level. Weight in a distant band can pull a mark far out, and the centre too.", "Densities of states are of both spins, and are converged to about 5%, except beside narrow peaks and in dips. Those at the Fermi level are averaged over about 0.1 eV, so beside a steep edge they take in its tail.", "The rest of the states lies in shells that aren't named, such as most elements' outer s, or in no orbital, as between the atoms. Most metals' empty p shells aren't projected on, so their neighbours' counts and shares take in part of that weight.", "The remaining notes are on the crystal's structure and ground state.", "Without a U, r²SCAN can turn an insulating sulfide or selenide with moments into a metal, as r²SCAN did GaV₄S₈ in our tests, though most such metals had no gap in HSE06 either.", "r²SCAN can give a metal moments that are too large, or that the real one lacks, and can choose the wrong order."], "caution": "The crystal's structure or ground state is in some doubt; see the notes after the results.", "values": {"filled_shells": {"Co 3d": {"electrons_per_atom": 7.7, "centre_eV": -2.5, "lower_mark_eV": -5.0, "upper_mark_eV": -1.2}, "S 3p": {"electrons_per_atom": 4.3, "centre_eV": -4.71, "lower_mark_eV": -7.6, "upper_mark_eV": -1.6}}, "states_at_the_fermi_level_per_eV_per_atom": 0.2, "mean_states_per_eV_per_atom_in_ranges_from_the_fermi_level": {"−1.5 to 0 eV": 0.46, "−0.3 to 0 eV": 0.19, "0 to 0.3 eV": 0.27, "0 to 1.5 eV": 0.57}, "shares_at_the_fermi_level_percent": {"Co 3d": 49, "S 3p": 43, "the rest": 8}, "states_at_the_fermi_level_per_eV_per_atom_of_its_element": {"Co 3d": 0.29, "S 3p": 0.13}}, "structure": {"cell": {"a": 16.799, "b": 3.358, "c": 4.553, "beta": 90.03}, "sites": [["Co", "2a", 0, 0, 0], ["Co", "4i", 0.3414, 0, 0.4745], ["S", "4i", 0.1213, 0, 0.809], ["S", "4i", 0.2147, 0, 0.2692], ["S", "4i", 0.4595, 0, 0.6911]], "relaxed_in": "r²SCAN", "starting_structure": "a calculated one from the Alexandria database"}, "ground_state": {"method": "r²SCAN", "program": "our DFT code", "energy_above_hull_meV_per_atom": 50, "magnetic_order": "antiferromagnetic", "kind_of_order_is_decided_in_this_method": false}, "notes_on_the_results": {"notes": ["Within 1.5 eV of the Fermi level the density of states, per eV and atom and averaged over about 0.1 eV, is highest (1.26) at the lower end of that range. Within 1.5 eV of the Fermi level it is lowest (0.19) at −0.10 eV.", "The remaining notes are on the crystal's structure and ground state.", "The crystal lies 50 meV per atom above another structure of this formula, a measured one (COD 9007682) in space group Pa-3.", "The magnetic order is undecided, since the lowest states are too close to rank with confidence."]}, "run_times": {"this_property": ["Our DFT code, r²SCAN single point with density of states (18 atoms, 264 k-points, 1,200-point k-mesh for the density of states, spin-polarised): 2.1 min on 16 vCPUs (AMD EPYC)."]}}